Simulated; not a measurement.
{"material": "amorphous SiO₂/largely crystalline HfO₂ with an oxide layer of 50% Be and 50% Ti", "family": "dipole layers between amorphous silica and largely crystalline hafnia", "design": {"dopant": "Ti", "codopant": "Be", "share": 50}, "added_cations_1e14_per_cm2": {"Be": 3.63, "Ti": 3.63}, "method": "Learned potentials made this structure. NEP89 quenched the two films, and PET-MAD relaxed them, and then, with every mass set to 25 u, melted the middle of the stack at 5000 K, held it at 3200 K for 4.5 ps, cooled it to 1400 K in 9 ps and then to 100 K, and relaxed it. r²SCAN at 500 eV (PAW, Γ point, dipole correction) then relaxed it for up to 12 steps, towards 0.12 eV/Å. Atoms tagged 0 stayed where the potentials put them, and those tagged 2 moved as one body. The undoped stacks' and crystalline oxides' values were calculated beforehand in the DFT code, with the same PAW files. A threshold shift is the vacuum step of a blank, which is the same stack with a layer of HfO₂, less this stack's.", "check_against_measurements": "This method missed its check: for six elements, differences between mean shifts were 0.32 V off, where 0.25 was allowed and predicting no change gives 0.44. That supports a large change's direction, and not its size. The other quantities are unchecked. No measured shift was compared for Be. Measured with Ti alone, in other stacks: about +0.25 V for 1 nm of its oxide (Maeng et al., Applied Physics Letters 96, 082905, 2010).", "limits": "There is no silicon channel, gate metal or fixed charge, and the layer was put at the interface by hand. The potentials have no explicit long-range electrostatics. PET-MAD's energies favour large dipoles more than r²SCAN's do, so it probably exaggerates differences between layers. The slab's free faces can set its gap. The melt's height is fixed by an assumed volume for each oxide, which the added thickness mostly repeats.", "note": "This is one small glass. Its step scatters from glass to glass by 0.6 to 1.2 V, depending on the layer, so only the mean of many is a prediction. A state's shares are as the DFT code divides it among the atoms, and another division would give other shares.", "zero_of_the_shifts": "The blank only adds HfO₂ to HfO₂, which should shift nothing, yet its vacuum step lies 0.26 ± 0.05 V from that of the stack with no layer, for an unknown cause. So the zero of these shifts is unsure by about that much, and those from the blank were mostly more negative than the measured ones.", "threshold_shift_of_all_cells_V": {"mean": 0.081, "standard_error": 0.068, "cells": 128, "mean_from_the_stack_with_no_layer": 0.345}, "r2SCAN": {"vacuum_step_hafnia_less_silica_eV": -1.54, "slab_gap_eV": 2.994, "highest_filled_state_shares": {"O": 0.93, "Si": 0.0, "Hf": 0.04, "Be": 0.01, "Ti": 0.02}, "lowest_empty_state_shares": {"O": 0.21, "Si": 0.01, "Hf": 0.04, "Be": 0.01, "Ti": 0.74}, "threshold_shift_V": 0.744, "largest_force_left_eV_per_angstrom": 0.082, "dopants": {"Be": {"effective_coordination_number": 2.9, "oxygen_bond_angstrom": 1.549, "share_of_its_oxygens_on_Si": 0.4, "share_of_its_oxygens_on_Hf": 0.6}, "Ti": {"effective_coordination_number": 4.42, "oxygen_bond_angstrom": 1.877, "share_of_its_oxygens_on_Si": 0.31, "share_of_its_oxygens_on_Hf": 0.62}}, "Si_O_Si_bridges": 43, "oxygens_on_one_Si": 10, "O_O_bonds": 0}, "structure_from_the_learned_potentials": {"cell_angstrom": [10.5, 10.5, 28.0], "elements": "O Si O O Si O O O Si O O O Si Si O O Si O O Si Si Si O O O O O O O Si Si O O Si O Si Si O Si O O O O O O O Si O O Si O Si O Si O Si O O O Si O O O Si O O Si Si O O O O O O Hf O O Hf O Hf O Hf O O Hf O O O O O O Hf O O Hf Hf O O Hf O Hf O O O O O O Hf Hf Hf O Hf O Hf Hf O Hf O O O O Hf O O O Hf Hf O O Hf O O O Hf O O Hf O O O Hf O O O Be O Ti O O O Be O Be Ti Be O O O O Ti O Ti O O", "tags": "11101001111001111000000001101101110011010000100011111010011010010000101122212222121121212211212111112211211111222112112211221221122212111222122111111111111111111111", "positions_angstrom": [[8.22, 9.244, 12.632], [0.68, 1.725, 11.758], [5.983, 6.181, 9.031], [5.727, 4.44, 7.231], [3.105, 8.049, 11.036], [9.86, 3.636, 5.832], [4.069, 10.345, 7.57], [7.744, 7.783, 10.382], [3.905, 3.144, 15.436], [6.799, 3.765, 9.521], [6.509, 10.264, 14.65], [3.89, 1.062, 5.228], [5.192, 7.603, 6.016], [6.0, 0.8, 10.766], [0.881, 5.126, 10.21], [3.229, 5.724, 9.012], [1.676, 6.191, 9.233], [2.062, 2.992, 5.58], [9.553, 6.292, 5.99], [6.739, 4.906, 8.389], [4.602, 10.347, 6.025], [10.162, 10.208, 6.458], [0.714, 2.523, 7.768], [4.682, 3.587, 5.144], [3.867, 2.398, 7.486], [10.208, 0.58, 12.412], [4.732, 1.114, 11.734], [0.279, 1.008, 5.66], [8.96, 2.355, 9.181], [8.561, 8.679, 9.296], [3.622, 2.554, 5.867], [1.785, 7.536, 10.171], [2.913, 9.6, 11.416], [7.049, 8.547, 11.627], [6.201, 0.14, 6.193], [4.479, 6.776, 8.859], [9.721, 9.584, 11.982], [0.612, 1.464, 10.175], [4.22, 1.172, 8.512], [3.135, 1.085, 9.7], [7.399, 4.626, 5.256], [4.439, 8.884, 5.318], [8.222, 4.952, 7.703], [5.248, 6.187, 5.221], [5.657, 1.183, 9.22], [1.017, 6.368, 7.697], [5.783, 4.693, 5.639], [9.318, 7.638, 8.325], [1.527, 5.585, 12.892], [0.547, 4.886, 11.789], [0.117, 8.403, 12.666], [3.246, 0.665, 11.269], [2.205, 1.454, 12.204], [8.778, 4.847, 6.156], [6.229, 9.734, 10.951], [7.301, 9.563, 6.695], [8.658, 9.953, 5.916], [0.44, 3.287, 12.137], [0.845, 7.774, 15.342], [10.303, 7.266, 7.081], [7.326, 1.602, 11.09], [10.142, 0.188, 8.012], [4.367, 7.405, 7.386], [7.92, 2.913, 10.322], [7.586, 9.566, 8.298], [0.325, 8.695, 6.427], [10.347, 1.604, 8.779], [0.586, 2.57, 6.152], [8.429, 3.791, 11.52], [6.732, 8.081, 6.293], [9.519, 9.524, 10.352], [4.331, 7.925, 9.969], [8.782, 9.404, 20.842], [5.282, 6.681, 21.041], [1.783, 8.155, 22.427], [4.306, 8.157, 17.431], [3.524, 1.759, 22.851], [0.029, 0.318, 21.321], [5.275, 4.151, 20.844], [0.029, 5.567, 21.328], [8.837, 5.558, 17.025], [5.284, 8.154, 22.432], [3.578, 5.232, 19.109], [5.833, 5.181, 14.204], [7.03, 0.317, 21.328], [5.066, 0.216, 17.085], [7.028, 1.756, 22.856], [7.055, 5.483, 19.291], [0.032, 9.45, 22.794], [1.78, 6.68, 21.039], [0.352, 5.283, 15.041], [8.733, 4.296, 18.666], [1.779, 1.431, 21.035], [9.034, 0.617, 17.198], [8.776, 2.903, 22.432], [1.41, 9.158, 18.788], [10.191, 8.133, 18.218], [0.085, 5.447, 19.139], [4.849, 6.808, 13.768], [2.033, 7.492, 17.686], [1.776, 2.902, 22.428], [7.035, 9.45, 22.804], [10.238, 3.033, 18.411], [1.933, 2.147, 18.26], [3.532, 7.011, 22.851], [3.435, 10.28, 19.16], [1.809, 5.129, 17.13], [5.512, 4.024, 18.551], [0.219, 1.514, 17.107], [2.646, 8.674, 15.896], [0.028, 1.756, 22.852], [3.53, 5.567, 21.326], [8.781, 6.681, 21.04], [1.601, 4.049, 18.775], [3.734, 6.161, 17.217], [8.779, 1.434, 21.039], [7.336, 5.684, 15.388], [3.231, 1.752, 16.045], [3.534, 9.453, 22.802], [0.033, 7.008, 22.855], [1.722, 10.185, 17.042], [8.642, 9.59, 18.37], [5.287, 9.401, 20.846], [5.28, 1.43, 21.042], [7.212, 3.222, 18.039], [8.783, 8.154, 22.429], [7.029, 5.566, 21.329], [4.324, 4.088, 16.737], [8.265, 8.898, 16.392], [3.529, 0.317, 21.325], [7.02, 4.199, 22.806], [1.786, 9.402, 20.841], [5.892, 5.852, 17.239], [5.276, 2.905, 22.43], [7.004, 0.08, 19.195], [0.017, 0.038, 19.197], [5.408, 9.412, 18.656], [8.77, 4.153, 20.848], [7.034, 7.007, 22.856], [1.776, 4.152, 20.845], [0.276, 6.504, 16.956], [0.022, 4.199, 22.802], [3.525, 4.202, 22.802], [3.498, 7.223, 12.35], [6.738, 6.646, 18.295], [5.172, 2.348, 14.765], [10.447, 6.906, 13.757], [6.955, 8.109, 18.556], [6.232, 7.62, 12.591], [9.702, 5.648, 12.389], [8.641, 4.502, 12.797], [4.485, 2.347, 18.767], [9.896, 3.968, 15.05], [7.574, 8.772, 14.829], [1.748, 4.869, 14.281], [2.927, 3.998, 14.53], [8.749, 7.048, 14.475], [6.289, 7.503, 15.187], [10.454, 2.684, 15.618], [5.004, 0.551, 15.226], [8.499, 4.321, 14.363], [3.498, 1.236, 17.852], [3.447, 6.838, 15.296], [3.727, 9.778, 14.714]]}, "structure_after_r2SCAN": {"cell_angstrom": [10.5, 10.5, 28.0], "elements": "O Si O O Si O O O Si O O O Si Si O O Si O O Si Si Si O O O O O O O Si Si O O Si O Si Si O Si O O O O O O O Si O O Si O Si O Si O Si O O O Si O O O Si O O Si Si O O O O O O Hf O O Hf O Hf O Hf O O Hf O O O O O O Hf O O Hf Hf O O Hf O Hf O O O O O O Hf Hf Hf O Hf O Hf Hf O Hf O O O O Hf O O O Hf Hf O O Hf O O O Hf O O Hf O O O Hf O O O Be O Ti O O O Be O Be Ti Be O O O O Ti O Ti O O", "tags": "11101001111001111000000001101101110011010000100011111010011010010000101122212222121121212211212111112211211111222112112211221221122212111222122111111111111111111111", "positions_angstrom": [[8.204, 9.318, 12.565], [0.675, 1.8, 11.78], [5.98, 6.177, 9.046], [5.727, 4.44, 7.231], [3.053, 8.08, 10.941], [9.86, 3.636, 5.832], [4.069, 10.345, 7.57], [7.777, 7.786, 10.372], [3.801, 3.121, 15.175], [6.782, 3.762, 9.517], [6.428, 10.246, 14.416], [3.89, 1.062, 5.228], [5.192, 7.603, 6.016], [5.982, 0.823, 10.755], [0.878, 5.104, 10.145], [3.239, 5.72, 9.027], [1.68, 6.182, 9.201], [2.062, 2.992, 5.58], [9.553, 6.292, 5.99], [6.739, 4.906, 8.389], [4.602, 10.347, 6.025], [10.162, 10.208, 6.458], [0.714, 2.523, 7.768], [4.682, 3.587, 5.144], [3.867, 2.398, 7.486], [10.182, 0.651, 12.402], [4.708, 1.05, 11.739], [0.279, 1.008, 5.66], [8.89, 2.258, 9.082], [8.573, 8.696, 9.279], [3.622, 2.554, 5.867], [1.74, 7.553, 10.094], [2.817, 9.612, 11.362], [7.054, 8.597, 11.561], [6.201, 0.14, 6.193], [4.479, 6.776, 8.859], [9.705, 9.664, 11.935], [0.588, 1.574, 10.192], [4.22, 1.172, 8.512], [3.124, 1.104, 9.691], [7.399, 4.626, 5.256], [4.439, 8.884, 5.318], [8.222, 4.952, 7.703], [5.248, 6.187, 5.221], [5.65, 1.227, 9.217], [1.017, 6.368, 7.697], [5.783, 4.693, 5.639], [9.318, 7.638, 8.325], [1.427, 5.735, 12.802], [0.497, 4.931, 11.711], [0.1, 8.472, 12.577], [3.21, 0.664, 11.252], [2.195, 1.465, 12.202], [8.778, 4.847, 6.156], [6.254, 9.758, 10.837], [7.301, 9.563, 6.695], [8.658, 9.953, 5.916], [0.501, 3.364, 12.199], [0.758, 7.75, 15.182], [10.303, 7.266, 7.081], [7.281, 1.654, 11.116], [10.142, 0.188, 8.012], [4.367, 7.405, 7.386], [7.922, 2.874, 10.243], [7.586, 9.566, 8.298], [0.325, 8.695, 6.427], [10.347, 1.604, 8.779], [0.586, 2.57, 6.152], [8.606, 3.748, 11.349], [6.732, 8.081, 6.293], [9.505, 9.596, 10.312], [4.302, 7.984, 9.901], [8.695, 9.33, 20.58], [5.196, 6.607, 20.78], [1.697, 8.082, 22.165], [4.2, 8.144, 17.16], [3.438, 1.686, 22.589], [-0.058, 0.245, 21.059], [5.189, 4.078, 20.583], [-0.057, 5.494, 21.066], [8.716, 5.529, 16.818], [5.198, 8.081, 22.17], [3.492, 5.169, 18.874], [5.775, 5.181, 13.969], [6.944, 0.243, 21.066], [4.979, 0.191, 16.812], [6.942, 1.683, 22.594], [6.973, 5.42, 19.042], [-0.054, 9.377, 22.532], [1.694, 6.607, 20.778], [0.241, 5.266, 14.886], [8.634, 4.216, 18.414], [1.692, 1.358, 20.773], [8.955, 0.576, 16.959], [8.69, 2.83, 22.17], [1.334, 9.121, 18.539], [10.108, 8.093, 18.003], [-0.0, 5.386, 18.875], [4.792, 6.814, 13.629], [1.954, 7.442, 17.49], [1.69, 2.829, 22.167], [6.949, 9.377, 22.543], [10.154, 2.98, 18.147], [1.841, 2.09, 17.998], [3.445, 6.937, 22.589], [3.356, 10.234, 18.9], [1.74, 5.074, 16.896], [5.413, 3.968, 18.298], [0.136, 1.463, 16.838], [2.599, 8.647, 15.675], [-0.058, 1.682, 22.59], [3.444, 5.494, 21.064], [8.695, 6.608, 20.778], [1.526, 3.982, 18.518], [3.64, 6.121, 16.998], [8.693, 1.36, 20.777], [7.27, 5.662, 15.18], [3.121, 1.721, 15.769], [3.448, 9.38, 22.541], [-0.053, 6.935, 22.594], [1.661, 10.149, 16.795], [8.565, 9.55, 18.127], [5.201, 9.328, 20.584], [5.194, 1.356, 20.78], [7.109, 3.166, 17.78], [8.697, 8.081, 22.167], [6.943, 5.493, 21.068], [4.234, 4.043, 16.483], [8.199, 8.871, 16.159], [3.443, 0.244, 21.063], [6.933, 4.126, 22.544], [1.7, 9.328, 20.58], [5.776, 5.804, 17.029], [5.19, 2.831, 22.169], [6.914, 0.033, 18.931], [-0.064, -0.01, 18.949], [5.323, 9.38, 18.388], [8.684, 4.08, 20.586], [6.947, 6.933, 22.595], [1.69, 4.078, 20.584], [0.187, 6.453, 16.794], [-0.065, 4.125, 22.54], [3.439, 4.128, 22.541], [3.466, 7.2, 12.205], [6.655, 6.586, 18.056], [5.071, 2.336, 14.501], [10.387, 6.947, 13.616], [6.853, 8.051, 18.303], [6.22, 7.73, 12.56], [9.629, 5.697, 12.236], [8.622, 4.513, 12.616], [4.372, 2.301, 18.504], [9.814, 3.945, 14.832], [7.466, 8.729, 14.616], [1.66, 4.92, 14.152], [2.822, 3.996, 14.289], [8.636, 7.025, 14.274], [6.187, 7.48, 15.079], [10.363, 2.652, 15.373], [4.925, 0.53, 14.948], [8.422, 4.296, 14.154], [3.403, 1.186, 17.569], [3.328, 6.777, 15.085], [3.681, 9.701, 14.458]]}, "run_times": ["melt and quench of 2 cells with the learned potential PET-MAD, 64 runs (164 atoms): 2,217 to 6,527 s each on 4 vCPUs (AMD EPYC, Intel Xeon).", "r²SCAN relaxation, 128 runs (164 atoms): 104 to 839 s each on 16 vCPUs (AMD EPYC, Intel Xeon).", "HSE06 single point, 4 runs (164 atoms): 380 to 562 s each on 16 vCPUs (AMD EPYC)."]}